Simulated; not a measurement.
{"formula": "Sr2Ni(BO3)2", "space_group": "C2/m", "property": "effective masses", "method": {"name": "r²SCAN+U without spin–orbit coupling or phonons, as the bare bands' conductivity masses, averaged over each edge's carriers at 300 K", "program": "The DFT code and BoltzTraP2 26.3.1"}, "notes": ["A carrier's mass is the harmonic mean over directions.", "The distance to the next band is the least at one k-point, among the states within 0.1 eV of the edge.", "The masses are averaged over magnetic domains.", "The moments are held in their order, which a real crystal may have lost at 300 K. Another order, even of nearly the same energy, can halve or double a heavy mass.", "These masses can depend strongly on the U, and with the same U two codes differed by a quarter in one of our tests. Real carriers in such a crystal may hop as small polarons, which are left out.", "The remaining notes are on the crystal's structure and ground state.", "In our tests on oxides of divalent Mn or Ni, the gap in r²SCAN with a U was mostly too narrow, by up to 1.8 eV.", "r²SCAN+U can choose the wrong magnetic order, or give one to a crystal that really has none."], "caution": "Some of these results are doubtful; see the notes after them.", "structure": {"cell": {"a": 9.036, "b": 5.121, "c": 6.069, "beta": 118.04}, "sites": [["Sr", "4i", 0.2084, 0, 0.6859], ["Ni", "2a", 0, 0, 0], ["B", "4i", 0.4388, 0, 0.2348], ["O", "4i", 0.2706, 0, 0.1617], ["O", "8j", 0.0267, 0.2681, 0.271]], "relaxed_in": "r²SCAN+U (U = 2.4 eV on Ni)", "starting_structure": "a calculated one from the Open Quantum Materials Database"}, "values": {"electron_mass_mₑ": 17, "electron_masses_by_direction_mₑ": {"at 11° from the normal to the ab plane": 13, "at 11° from a": 20, "along b": 21}, "electron_density_of_states_mass_mₑ": 11, "effective_density_of_conduction_states_at_300_K_per_cm3": 9e+20, "distance_to_the_next_conduction_band_of_its_spin_eV": 0.14, "hole_mass_mₑ": 2.7, "hole_masses_by_direction_mₑ": {"along b": 1.2, "along a": 4.2, "normal to the ab plane": 26}, "hole_density_of_states_mass_mₑ": 5.4, "effective_density_of_valence_states_at_300_K_per_cm3": 3.2e+20, "distance_to_the_next_valence_band_of_its_spin_eV": 0.01}, "ground_state": {"method": "r²SCAN+U", "program": "dft", "energy_above_hull_meV_per_atom": 1, "magnetic_order": "antiferromagnetic"}, "notes_on_the_results": {"notes": ["The magnetic cell is twice as large as the crystal's primitive cell. That folds the bands, so the next band can be the same one, brought from another wavevector."], "on_the_method": {"known_error": "We have no test on magnets or on bands as narrow as its electrons', whose masses depend strongly on the functional and the U, and whose real carriers often hop as small polarons."}}, "run_times": {"this_property": ["r²SCAN+U single point with band energies, 6 runs (22 atoms, 160 k-points, spin-polarised): from 18 s (bands at 1 k-point) to 89 s (bands at 320 k-points) on 16 vCPUs (AMD EPYC), summing to 5.3 min.", "BoltzTraP2, band interpolation and Boltzmann transport (22 atoms, 14 bands, 643 irreducible k-points): 20 s on 4 vCPUs (AMD EPYC).", "Together these used 86 vCPU-minutes."]}}